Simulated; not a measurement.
{"formula": "TeO2", "space_group": "Fdd2", "property": "vacancy", "of": {"defect": "Te vacancy", "charge": 0}, "method": {"name": "r²SCAN supercell, relaxed in a fixed cell", "program": "our DFT code", "known_error": "In 25 pure metals the vacancy's energy was 0.3 eV from the measured one on average and up to 1.1 eV off, and five vacancies other than O's in compounds with a gap were 0.2 to 1.1 eV too low; no alloy or metallic compound was checked, and of magnetic compounds only two oxides, whose O vacancies were 0.3 and 0.9 eV too high."}, "notes": ["It is in a supercell of 72 atoms that repeats every 10.4 Å.", "In the compound the chemical potential of Te is at most its element's, and wherever it is lower, the vacancy costs less by as much.", "Only the neutral defect was calculated, though in a crystal with a gap a charged one may cost less.", "The values leave out spin–orbit coupling.", "The remaining notes are on the crystal's structure and ground state.", "The gap in r²SCAN is typically 20 to 30% too narrow, by our tests."], "values": {"formation_energy_with_its_atom_put_in_its_element_eV": 5.06, "the_same_with_no_atom_moved_eV": 9.69, "element_as": "trigonal Te (space group P3_121)", "change_of_net_moment_muB": 2.0}, "structure": {"cell": {"a": 8.207, "b": 10.389, "c": 4.496}, "sites": [["Te", "8a", 0, 0, 0], ["O", "16b", 0.1015, 0.1879, 0.9641]], "relaxed_in": "r²SCAN", "starting_structure": "a calculated one from the Alexandria database"}, "ground_state": {"method": "r²SCAN", "program": "our DFT code", "energy_above_hull_meV_per_atom": 15, "magnetic_order": "none"}, "repeats": [{"of": "a vacancy", "report": ["Vacancy of Te, by VASP in r²SCAN, with the atoms where our DFT code left them: 5.16 eV, against trigonal Te (space group P3_121). It has a moment of 2.00 μB.", "It ran on the relaxation's k-points, where it gave 5.16 eV, and takes the first calculation's correction for finer ones. Its own bands weren't checked for crowding by electrons or holes.", "The repeat keeps the first calculation's atoms and supercell, so it doesn't show whether a lower form was missed, or test the supercell's size."]}], "notes_on_the_results": {"notes": ["Relaxing moves the nearest atoms: 4 O by between 0.47 Å inwards and 0.47 Å outwards. The distances that shorten by 0.4 Å or more, to under 3.6 Å, are 1 O–O from 2.76 to 1.20 Å and 2 O–Te from 3.94 to 3.34 Å.", "The crystal's gap in r²SCAN is 3.56 eV, and the vacancy leaves 2.0 empty states in it, about 1.9 eV above the valence band.", "A learned potential (PET-OMat) gave DFT its first guess, and found no other low minimum by pushing the atoms around this vacancy. Seven further starting structures for DFT had a new bond or two between the vacancy's anions, or one anion moved into the empty site. Those gave no clearly lower form. Also relaxed: the same site from a starting structure with bonded anions, 0.87 eV higher (its largest move is O's 1.93 Å, its shortest new contact is O–O at 1.41 Å and its highest filled level lies about 0.3 eV above the valence band); the same site from a starting structure with an anion in the empty site, 1.05 eV higher (its largest move is O's 1.60 Å, its shortest new contact is O–O at 1.27 Å and its highest filled level lies about 0.8 eV above the valence band); the same site from a starting structure with bonded anions, 1.51 eV higher (its largest move is O's 2.35 Å and its shortest new contact is O–O at 1.40 Å); the same site from the undistorted crystal, 1.70 eV higher; the same site from a starting structure with an anion in the empty site, 1.82 eV higher; the same site from a starting structure with bonded anions, 1.95 eV higher; the same site from a starting structure with bonded anions, 2.33 eV higher.", "The remaining notes are on the crystal's structure and ground state.", "The crystal lies 15 meV per atom above another structure of this formula, a measured one (COD 1520934) in space group P2_12_12_1.", "Another structure of this formula, a measured one (COD 1530871) in space group P4_32_12, lies 14 meV per atom below the crystal."]}, "run_times": {"this_property": ["The learned potential PET-OMat, relaxations of a supercell with a vacancy (71 atoms, 1 defect position): 2.9 min on 16 vCPUs (AMD EPYC).", "Our DFT code, r²SCAN relaxation in a fixed cell, 12 runs (8 k-points): from 54 s (72 atoms, 7 steps) to 3.8 min (71 atoms, spin-polarised, 9 steps) on 16 vCPUs (Intel Xeon), summing to 24 min.", "Our DFT code, r²SCAN single point, 23 runs (71 atoms, spin-polarised): from 39 s to 2.6 min (both of those: 8 k-points) on 16 vCPUs (Intel Xeon), summing to 26 min.", "Our DFT code, r²SCAN single point, 2 runs (6 atoms): 8 s (192 k-points) and 9 s (96 k-points) on 4 vCPUs (Intel Xeon).", "Together these used 14 vCPU-hours.", "Its runs, timed or not, include those on the perfect crystal, but not any shared ones behind its element's energy."]}}